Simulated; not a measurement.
{"subject": "InAs with Al on 3.12% of the In sites (5.6×10²⁰ cm⁻³)", "series": ["Dopants on 3.12% of the In sites of InAs (5.6×10²⁰ cm⁻³)", "Al on In in InAs"], "host": {"name": "InAs", "space_group": "F-43m", "conventional_vectors_ang": {"a": [6.082, 0.0, 0.0], "b": [0.0, 6.082, 0.0], "c": [0.0, 0.0, 6.082]}, "about": "Its lattice was relaxed beforehand in our DFT code, with r²SCAN+rVV10.", "conduction_edge_at": "Γ", "valence_edge_at": "Γ"}, "cell": {"about": "One neutral dopant in a periodic cell with the undoped lattice, so the dopants form an ordered array, all of them substitutional, with no pairs, clusters or compensating defects. It doesn't show whether so much can be dissolved, or how much of it would be active in a real sample. In particular, one neutral dopant can't form a negative DX centre by taking another's electron.", "formula": "In31As32Al", "nearest_dopants_apart_ang": 12.2, "vectors_ang": [[12.165, 0.0, 0.0], [0.0, 12.165, 0.0], [0.0, 0.0, 12.165]]}, "structure": {"method": "r²SCAN in VASP 6.6.1 (our patched build), on a k-mesh of 3×3×3, through Γ, with our own optimiser. PBEsol first relaxed 6 starts with no symmetry in a cell of 64 atoms: the dopant on its site, with its neighbours moved out or in, with a bond broken in either of two ways, and shaken. r²SCAN then relaxed the lowest few there, each with the symmetry that it nearly had, and the best once more with no symmetry and a bond stretched. A form with less symmetry is taken only if it's lower by about 0.03 eV. In r²SCAN, a dopant whose valence differs from the replaced atom's began with a moment, and unless one is given lost it, or was lower without it. A hybrid's own relaxation, which wasn't run, might trap a carrier that this leaves free.", "site": "In site, beside 4 As", "point_group": "-43m", "keeps_the_site's_symmetry": true, "dopant's_move_ang": 0.0, "bonds_ang": ["As 2.486", "As 2.486", "As 2.486", "As 2.486"], "the_replaced_atom's_bonds_ang": ["As 2.634", "As 2.634", "As 2.634", "As 2.634"], "atoms_near_the_dopant_ang": ["Al 0.000 0.000 0.000", "As 1.435 1.435 1.435", "As 1.435 -1.435 -1.435", "As -1.435 1.435 -1.435", "As -1.435 -1.435 1.435"]}, "lattice_strain": {"method": "r²SCAN in VASP 6.6.1 (our patched build): the doped cell's stress, less the undoped cell's and corrected for the plane waves' cutoff and the forces left on its atoms, over the host's stiffness. This is the strain that would free the cell, to first order, averaged over the dopant's orientations. It includes the free carriers' own effect. The bands below are at the undoped lattice, and the gap's further change is the undoped host's under this strain, in r²SCAN.", "known_error": "Against measured lattices, for 17 dopants in Si, Ge, diamond, GaAs, GaSb and two oxides, the median error in the strain over the dopants' density was 0.25 Å³, or 9%, with every sign right, which passed our check. In those oxides, Nb's in SrTiO₃ was 1% too large, and Sn's in In₂O₃ 37% too small. It has no layered host.", "mean_linear_strain_percent": -0.231, "linear_strain_over_the_dopants'_density_ang3": -4.16, "gap's_further_change_eV": 0.038}, "bands": {"method": "Each method is a self-consistent run in VASP 6.6.1 (our patched build) on the structure above, with a Gaussian smearing of 0.08 eV and no spin–orbit coupling. Our own script unfolds its orbitals by projecting them on the host's Bloch states. A doped cell's band edge is where most of the weight of the host's edge state has gone, so the dopant's own states may lie in the gap beyond it. Where the dopant splits degenerate states, an edge or valley is the mean of those that fold onto one k-point of the cell. Changes are from the same cell with no dopant, and an edge's own shift is against the mean potential at the cores of the host's atoms beyond the dopant's neighbours. A share on an atom is that of the weight within all the atoms' spheres. Carriers count as free where over half of their orbital (or 35%, if that gives a whole number of them) lies on the host's few states nearest the edge, or nearly all on its nearest dozen, and the edge itself holds some. Two filled orbitals that share one such state evenly count as one. The plane waves reach 330 eV, with the PAW files Al_GW, As_GW and In_d_GW. The array folds host states near the conduction edge onto each other, and the dopant's self-consistent potential mixes them. The scattering potential is the root-mean-square matrix element between those that first become nearly level, about 1.27 eV from the edge and 0.90 Å⁻¹ apart, times the cell's volume. Where a second band is nearly level at the same wavevector, the mean includes the element with it too, which may be zero by symmetry. In the Born approximation the rate of scattering between them goes as its square. It isn't a mobility, and says nothing of scattering between other states. It's left out where the dopant mixes them strongly with further levels.", "known_error": "For 11 isovalent dopants in tetrahedral hosts and In₂O₃, HSE06's change of gap, with the lattice free, always had the measured sign, and a median error of 0.02 eV, or 18% (15 to 34% in the meta-GGAs). It missed our check on the differences between one host's dopants. In our tests on F in ZnO and Al in Si, a cutoff of 620 eV with finer grids moved the meta-GGAs' change of gap, Fermi level and mass by at most 1%. For Al in 54 atoms of Si, a finer k-mesh moved HSE06's by 3%, 1% and under 1%. The array's shape matters. For 147 dopants in two shapes of cell, scaled to one concentration, r²SCAN's change of gap differed by a median of 0.012 eV (28% of it), and for one in ten by over 0.04 eV, or more than its own size. ", "HSE06, a screened hybrid": {"k_mesh": "2×2×2, shifted off Γ", "spin": "It was run without spin.", "outcome": "It gives no free carriers.", "undoped_gap_eV": 0.381, "gap_change_eV": 0.028, "conduction_edge": {"shift_eV": 0.008, "weight_kept_percent": 100, "on_the_dopant_percent": 1.1}, "valence_edge": {"shift_eV": -0.021, "weight_kept_percent": 99, "on_the_dopant_percent": 0.3}, "gap_between_the_cell's_filled_and_empty_bands_at_the_k_points_run_eV": 0.409, "conduction_band_at_the_level_that_one_electron_for_each_dopant_would_reach": {"slope_over_the_undoped_band's": 0.99, "at_each_pair_of_k_points": [0.99, 0.99, 0.99, 0.99], "with_only_the_seven_nearest_put_down_to_the_array": 0.99, "with_the_array's_own_slowing": 0.99, "weight_kept_percent": 99, "on_the_dopant_percent": 1.0, "mostly_in_its_shell": "s", "on_the_replaced_atom_when_undoped_percent": 1.9}, "scattering_potential_for_electrons_eV_ang3": 39.0}, "r²SCAN, a meta-GGA": {"k_mesh": "6×6×6, shifted off Γ", "spin": "It was run without spin.", "outcome": "It gives no free carriers.", "gap_change_eV": 0.032, "conduction_edge": {"shift_eV": 0.011, "weight_kept_percent": 100, "on_the_dopant_percent": 1.0}, "valence_edge": {"shift_eV": -0.021, "weight_kept_percent": 99, "on_the_dopant_percent": 0.3}, "conduction_band_at_the_level_that_one_electron_for_each_dopant_would_reach": {"slope_over_the_undoped_band's": 0.99, "at_each_pair_of_k_points": [0.99, 0.99, 0.99, 0.99], "with_only_the_seven_nearest_put_down_to_the_array": 0.99, "with_the_array's_own_slowing": 0.99, "weight_kept_percent": 98, "on_the_dopant_percent": 0.9, "mostly_in_its_shell": "s", "on_the_replaced_atom_when_undoped_percent": 2.0}, "scattering_potential_for_electrons_eV_ang3": 38.0}, "TASK, a meta-GGA made for band gaps": {"k_mesh": "6×6×6, shifted off Γ", "spin": "It was run without spin.", "outcome": "It gives no free carriers.", "gap_change_eV": 0.043, "conduction_edge": {"shift_eV": 0.021, "weight_kept_percent": 100, "on_the_dopant_percent": 1.0}, "valence_edge": {"shift_eV": -0.023, "weight_kept_percent": 99, "on_the_dopant_percent": 0.3}, "conduction_band_at_the_level_that_one_electron_for_each_dopant_would_reach": {"slope_over_the_undoped_band's": 0.99, "at_each_pair_of_k_points": [0.99, 0.99, 0.99, 0.99], "with_only_the_seven_nearest_put_down_to_the_array": 0.99, "with_the_array's_own_slowing": 0.98, "weight_kept_percent": 98, "on_the_dopant_percent": 0.8, "mostly_in_its_shell": "s", "on_the_replaced_atom_when_undoped_percent": 1.8}, "scattering_potential_for_electrons_eV_ang3": 38.0}, "LAK, a meta-GGA made for gaps and bonding": {"k_mesh": "6×6×6, shifted off Γ", "spin": "It was run without spin.", "outcome": "It gives no free carriers.", "gap_change_eV": 0.024, "conduction_edge": {"shift_eV": 0.006, "weight_kept_percent": 100, "on_the_dopant_percent": 1.1}, "valence_edge": {"shift_eV": -0.018, "weight_kept_percent": 99, "on_the_dopant_percent": 0.3}, "gap_between_the_cell's_filled_and_empty_bands_at_the_k_points_run_eV": 0.612, "conduction_band_at_the_level_that_one_electron_for_each_dopant_would_reach": {"slope_over_the_undoped_band's": 0.99, "at_each_pair_of_k_points": [0.99, 0.99, 0.99, 0.99], "with_only_the_seven_nearest_put_down_to_the_array": 0.99, "with_the_array's_own_slowing": 0.99, "weight_kept_percent": 98, "on_the_dopant_percent": 1.0, "mostly_in_its_shell": "s", "on_the_replaced_atom_when_undoped_percent": 1.9}, "scattering_potential_for_electrons_eV_ang3": 40.0}}, "run_times": ["PBEsol relaxation of a doped cell in VASP, 6 runs (64 atoms): 139 to 539 s each on 8 vCPUs (AMD EPYC, Intel Xeon).", "r²SCAN relaxation of a doped cell in VASP (64 atoms): 639 s on 16 vCPUs (Intel Xeon).", "r²SCAN relaxation of a doped cell in VASP (64 atoms): 2,364 s on 32 vCPUs (Intel Xeon).", "r²SCAN stress of the doped cell in VASP (64 atoms): 871 s on 32 vCPUs (AMD EPYC).", "r²SCAN stress of the undoped cell in VASP (64 atoms): 1,193 s on 32 vCPUs (AMD EPYC).", "r²SCAN bands of the doped cell in VASP (64 atoms): 1,370 s on 32 vCPUs (AMD EPYC).", "r²SCAN bands of the undoped cell in VASP (64 atoms): 890 s on 32 vCPUs (AMD EPYC).", "TASK bands of the doped cell in VASP (64 atoms): 891 s on 32 vCPUs (AMD EPYC).", "TASK bands of the undoped cell in VASP (64 atoms): 1,438 s on 32 vCPUs (AMD EPYC).", "LAK bands of the doped cell in VASP (64 atoms): 762 s on 32 vCPUs (AMD EPYC).", "LAK bands of the undoped cell in VASP (64 atoms): 1,113 s on 32 vCPUs (AMD EPYC).", "HSE06 bands of the doped cell in VASP (64 atoms): 7,697 s on 32 vCPUs (Intel Xeon).", "HSE06 bands of the undoped cell in VASP (64 atoms): 6,549 s on 32 vCPUs (AMD EPYC)."]}